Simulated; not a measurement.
{"formula": "Li5ScCl8", "space_group": "Cmmm", "property": "refractive index and optical absorption", "method": {"name": "r²SCAN by independent particles, moved to HSE06's gap, without excitons, local fields, phonons or spin–orbit coupling", "program": "dft", "known_error": "In our tests on 54 crystals with direct gaps over 1.2 eV, it missed the refractive index measured below the gap by 3% on average, while Abbe numbers were about a quarter too high, and absorption near the edge was often only half the measured."}, "notes": ["The onsets rest on HSE06's gap, which is too narrow in such halides, and leave out excitons, which lower a real edge and so take back part of that error. In our tests on five, that gap lay from 1.5 eV under the measured edge of absorption to 0.3 above it.", "Coordinates of k are in the reciprocal axes of the conventional cell.", "The remaining notes are on the crystal's structure and ground state.", "The gap of a halide in r²SCAN is typically 25 to 35% too narrow, by our tests."], "structure": {"cell": {"a": 7.289, "b": 10.329, "c": 7.33}, "sites": [["Li", "2a", 0, 0, 0], ["Li", "8m", 0.25, 0.25, 0.2286], ["Sc", "2d", 0, 0, 0.5], ["Cl", "4i", 0, 0.2434, 0], ["Cl", "4j", 0, 0.2415, 0.5], ["Cl", "8o", 0.2382, 0, 0.2576]], "relaxed_in": "r²SCAN", "starting_structure": "a calculated one, made by putting other elements into a structure from the Materials Project or the Crystallography Open Database and relaxing it with the learned potential PET-OMat"}, "values": {"refractive_index_at_long_wavelengths": 1.72, "electronic_permittivity": 2.97, "refractive_index_at_589_nm": 1.75, "refractive_index_at_589_nm_by_polarisation": {"along a": 1.75, "along b": 1.74, "along c": 1.76}, "birefringence_at_long_wavelengths": 0.012, "birefringence_at_589_nm": 0.014, "abbe_number": 41, "onset_of_direct_absorption_at_1_per_μm_eV": 5.64, "onset_above_band_gap_eV": 0.1, "onset_of_direct_absorption_at_10_per_μm_eV": 5.73, "direct_absorption_at_589_nm_per_μm": 0, "efficiency_of_an_ideal_solar_cell_0.5_μm_thick_by_direct_absorption_percent": 0.0}, "ground_state": {"method": "r²SCAN", "program": "dft", "energy_above_hull_meV_per_atom": 3, "magnetic_order": "none"}, "notes_on_the_results": {"notes": ["Every transition is moved up by 1.15 eV, which makes the least direct gap 5.62 eV, as in HSE06. The band gap in HSE06 is 5.54 eV, and without phonons nothing is absorbed between the two.", "The transition across r²SCAN's least direct gap, at a point near k = (0, 0.67, 0.5), is weak: its Kane energy 2|p|²/m is 0.05 eV, as a mean over polarisations (0.00 along a, 0.16 along b and 0.00 along c). The first transition at that point whose mean Kane energy is 1 eV or more lies 2.53 eV higher.", "The polarisations' onsets lie close together: their spread, from where one reaches 1 per μm to where all do, is 0.04 eV.", "Up to 13 eV, the mean ε₂, smoothed by 0.1 eV, has 6 peaks, of which the lowest in energy and the most prominent are 1.6 at 5.9 eV, 2.1 at 6.7 eV, 2.1 at 8.3 eV and 5.5 at 12.4 eV."]}, "run_times": {"this_property": ["HSE06 single point with band energies (14 atoms, 3×3×3 k-mesh, bands at 8 k-points): 14 s on 16 vCPUs (AMD EPYC).", "r²SCAN single point with independent-particle optics (14 atoms, 60 k-points, 30-point k-mesh for the optics, 100 bands, k·p interpolation between the k-points): 57 s on 4 vCPUs (Intel Xeon).", "r²SCAN single point with independent-particle optics (14 atoms, 60 k-points, 1 k-point for the optics, 34 empty bands): 15 s on 4 vCPUs (Intel Xeon).", "Together these used 8.5 vCPU-minutes."]}}